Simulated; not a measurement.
{"formula": "SrAlGeH", "space_group": "P3m1", "property": "Pockels effect", "method": {"name": "r²SCAN perturbation theory for χ⁽²⁾, the Raman tensors, the Born charges and the vibrations at Γ, in a clamped cell at 0 K and at low optical frequency", "program": "The DFT code, with our own scripts for combining those by Veithen, Gonze and Ghosez's formula", "known_error": "In our tests on three crystals whose gaps in r²SCAN are under 1.5 eV, CdSe's r was 0.9 times the measured one, GaAs's 1.4 times, and CuCl's had the wrong sign."}, "notes": ["r is in Voigt's notation, with x along a and z along c. Symmetry gives the entries that aren't listed, and all change sign in the inverted crystal.", "Each largest value is over all polarisations of the light and directions of the field. The field's sense, which isn't given, is the one that makes r positive, and its parts' signs follow that.", "A field E changes the refractive index n by −n³rE/2."], "values": {"largest_r_pm_per_V": 7.37, "largest_n3r_pm_per_V": 218, "largest_n3r_over_the_permittivity_along_the_field_pm_per_V": 12.5, "of_the_largest_r": {"light_polarised": "along c", "field": "along c", "electrons_part_pm_per_V": 8.19, "ions_part_pm_per_V": -0.83, "clamped_permittivity_along_the_field": 17.4, "vibrations_that_give_most": [{"frequency_cm-1": 121, "part_pm_per_V": -1.09, "kinetic_energy": "55% on Ge and 45% on Sr"}, {"frequency_cm-1": 1303, "part_pm_per_V": 0.48, "kinetic_energy": "98% on H"}, {"frequency_cm-1": 237, "part_pm_per_V": -0.21, "kinetic_energy": "83% on Al"}]}, "r_pm_per_V": {"r33": -7.37, "r51": -0.31, "r13": -0.13, "r22": 0.12}, "electrons_parts_pm_per_V": {"r33": -8.19, "r51": -1.13, "r13": -0.88, "r22": -0.5}, "ions_parts_pm_per_V": {"r33": 0.83, "r51": 0.82, "r13": 0.75, "r22": 0.61}, "refractive_indices_for_light_polarised": {"across c": 3.507, "along c": 3.092}}, "structure": {"cell": {"a": 4.24, "c": 4.99}, "sites": [["Sr", "1a", 0, 0, 0], ["Al", "1b", "1/3", "2/3", 0.4578], ["Ge", "1c", "2/3", "1/3", 0.5601], ["H", "1b", "1/3", "2/3", 0.1111]], "relaxed_in": "r²SCAN", "starting_structure": "a calculated one from the Materials Project"}, "ground_state": {"method": "r²SCAN", "program": "dft", "energy_above_hull_meV_per_atom": 0, "magnetic_order": "none"}, "notes_on_the_results": {"notes": ["The electrons' response keeps r²SCAN's own gap, which is about 1.1 eV on its k-mesh, though a mesh can miss the band edges. The cell is clamped, as above its acoustic resonances, so the part that a piezoelectric strain adds is left out.", "The product n³r is largest for about the same light and field as r.", "The ratio of n³r to the clamped permittivity along the field is largest for about the same light and field as r.", "The remaining notes are on the crystal's structure and ground state.", "At its size, the gap in r²SCAN is typically 20 to 40% too narrow, by our tests, and can be under half the real one."]}, "run_times": {"this_property": ["r²SCAN DFPT Raman tensors and χ⁽²⁾ with their ground state (4 atoms, 180 k-points, 1,440-point k-mesh for the density and further k-points of its own for the field's response): 1.8 min on 16 vCPUs (AMD EPYC).", "r²SCAN DFPT Γ-point phonons, permittivity and Born charges with their ground state (4 atoms, 243 k-points, 10×10×10 k-mesh for the density and further k-points of its own for the field's response): 51 s on 4 vCPUs (AMD EPYC).", "Together these used 32 vCPU-minutes."]}}